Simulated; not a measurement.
{"property": "capture of carriers at a defect's level", "host": "wurtzite AlN", "formula": "AlN", "space_group": "P6_3mc", "defect": "P on a site of N", "symbol": "P_N", "level": "(+2/+1)", "series": ["Capture at the levels of P_N in wurtzite AlN", "Capture at the (+2/+1) level of P_N in wurtzite AlN, alone and with a neighbouring defect", "Capture at the (+2/+1) level of defects on a site of N in wurtzite AlN", "Capture at the (+2/+1) level of P on an anion's site, in several hosts"], "method": "Every value is calculated by DFT, and not measured, in our plane-wave PAW DFT code. Each is under its method's name: the screened hybrid HSE06; DD-r²SCAN, which is r²SCAN with a share of 1/ε∞ = 0.236 of unscreened exact exchange; the middle-range hybrid HISS; or plain r²SCAN, whose gap is too narrow. The cell has 160 sites, on r²SCAN's lattice, with one mean-value k-point and smooth cutoffs centred on 480 eV (HSE06 and HISS) and 510 eV (DD-r²SCAN and r²SCAN). Each charge's start came from a search of many sites, shapes and spins in r²SCAN and HSE06. HSE06 relaxed those starts. To find two states that a downhill path joins, one charge's structure is then given the other charge and relaxed. Each method relaxed both states at those spins, and followed each along the line through the minima, with closed shells kept unpolarised. Lower electronic states were searched for at both minima's structures, and not at the other points. The points take a looser SCF tolerance than the default, which moved a test's energy by under 0.2 meV. Where the carrier leaves its orbital on the defect, the difference of the two curves is extended as a straight line. Levels have Kumagai and Oba's correction (Phys. Rev. B 89, 195205), and count from that method's own band edges. The ions beyond the cell are added, as a second vibration that a point charge displaces, to the relaxation energies, Huang–Rhys factors, light, barriers and cross-sections. Cross-sections follow Alkauskas, Yan and Van de Walle (Phys. Rev. B 90, 075202), on each method's anharmonic curves. All take HSE06's electron–phonon coupling with the bands within 26 meV of the edge, uncorrected for the cell's charge, and a point charge's Sommerfeld factor at HSE06's harmonic mean mass. That analysis is by our own code. There is no spin–orbit coupling, dispersion term, vibrational entropy or narrowing of the gap by vibrations.", "lab_check": {"result": "This kind missed most of the marks that were set before it was compared with measurements. Only its levels passed. The figures are HSE06's, mostly for Si, Ge and GaN, and no gate oxide or silicon nitride was checked.", "levels": "Passed in HSE06 and DD-r²SCAN, and missed in the other two. 55 of 57 were found, and missed by 0.13 eV on average (10% of the gap), and by up to 0.67. DD-r²SCAN's missed by 0.13, HISS's by 0.18 and r²SCAN's by 0.28. Differences within a host missed by 0.14 eV, which is 90% of their mean size, though those over 0.2 eV had the right sign in 93% of pairs. The only three in oxides (Ga₂O₃ and ZnO) were all about 0.4 eV too shallow (34 to 71% of their depth). HSE06's gaps of GaN and AlN are 8% too narrow, and the other hybrids' 5 to 16% too wide. Oxides' gaps may be further off.", "relaxation_energies": "Missed. 20 were too large by 0.17 eV on average (53% of the measured mean), as an offset and not a factor, and the other hybrids' were larger still. In GaN about 0.07 eV of that comes from how the measured ones are defined. Changes within a host were good to 28%, and those over 0.1 eV had the right sign in 96% of pairs. Ten phonon energies were 37% too low, largely as they leave out the ions beyond the cell.", "light": "Missed. All 16 energies were too low, by 0.45 eV on average (17%; DD-r²SCAN's missed by 12% and HISS's by 11%) and by up to 1.3 in ZnO, though changes over 0.2 eV within a host all had the right sign. Ten widths in GaN were within 11% on average, but their order was unreliable.", "cross_sections": "Missed badly. 30 of 44 got a value. The 16 that release under three times their relaxation energy were off by a median factor of 10, and by up to 10⁵. The other 14 were off by a median factor of about 6,000, and by up to 10¹⁰ or more, nearly all too low, as were all 7 at attractive centres.", "barriers": "Missed. The cross-sections' own had a value for only 11, which missed by 0.02 eV on average, or as much as their size. Of the 16 classical barriers on the curves, 8 were under 0.1 eV, and the rest were 0.12 to 2.3 eV. So a high barrier or a small cross-section here doesn't show that the real capture is slow."}, "known_error": "A random sample, of 69 levels of 25 defects, was repeated in HSE06 in a cell about twice as large, at one k-point. In gaps over 2 eV the levels moved by 0.3% of the gap on average, the relaxation energies by 1.5% of their mean and the barriers by 5% of theirs. In narrower gaps those were 1.3%, 7% and 27%, the last mostly in a few cases. Cross-sections typically moved under twofold, but at worst by over 10⁵ (in Ge). By the later, fuller set of those repeats, about one in nine distances between the minima, and one in seven Huang–Rhys factors, moved by 10% or more. Searching 26 crossings in all coordinates changed their barriers by about 20% of their mean, and lowered 5 by over 0.1 eV. In a small cell, VASP's HSE06 repeated 172 sums of the two relaxation energies to 0.3% of their mean in the wider gaps, and to 0.5% in the narrower. In one more it ended in another electronic state, and was 55% higher. A barrier that rests on an extended curve is rough. Searching 47 defects again, with three times the random moves, found a state that was over 0.1 eV lower at 5 of their 154 stable charges (3%), all in oxides.", "definitions": "Q is the mass-weighted distance along the straight line from the higher charge's minimum (x = 0) to the lower's (x = 1). A charge's relaxation energy is its energy at the other's structure above its own minimum. Its phonon energy is from the cell's curvature along Q about that minimum, and its Huang–Rhys factor counts the phonons in its relaxation. A barrier on the curves is the least classical energy at which the two states meet, with the carrier at its band's edge. Tunnelling or a crossing off the line can make a real activation energy far lower, and a repulsive centre's field adds to it. Marcus's is (released − λ)²/4λ, for the mean relaxation energy λ, where the two are within twofold. A capture is inverted if it releases more than the final charge's relaxation energy. Light's energies are vertical ones, between the level and that band's edge. They're given where they lie in the gap and both charges keep the carrier on the defect, and don't show that it glows. A width is at half height, for a Gaussian. It takes one vibration along the line for all those in the cell, and so is narrower than they would give wherever soft and stiff ones both take part. A cross-section is for direct capture by many phonons alone, into one final structure, and is the coefficient over √(3kT/m), with the density-of-states mass. It leaves out capture through excited or hydrogen-like states, other vibrations, Auger capture and light, so a real one can be far larger. The carrier is taken to be in its band, though many oxides trap holes by themselves. A host's atom between the sites, with an empty site beside it, has sometimes just swung aside by about 1 Å, with its bonds whole. A small v is a vacancy.", "notes_with_values_in_HSE06_unless_they_name_another_method": ["Some of these results are doubtful; see the notes after them."], "band_gap_eV": {"HSE06": 5.59, "DD-r²SCAN": 6.65, "HISS": 6.62, "r²SCAN": 4.91}, "level_above_valence_band_eV": {"HSE06": 0.55, "DD-r²SCAN": 0.89, "HISS": 0.95, "r²SCAN": -0.21}, "distance_between_the_minima_u½Å": {"HSE06": 6.05, "DD-r²SCAN": 6.04, "HISS": 6.11, "r²SCAN": 5.97}, "longest_move_of_an_atom_Å": {"HSE06": 0.77, "DD-r²SCAN": 0.77, "HISS": 0.79, "r²SCAN": 0.75}, "part_of_each_relaxation_energy_from_ions_beyond_the_cell_eV": 0.2, "states": [{"charge": 2, "net_spin_μB": 0, "structure_in_HSE06": "One P lies 0.49 Å from a 4-fold site of N, with 1 N at 1.91 Å and 4 Al at 2.20 to 2.42 Å. Of the host's other atoms, these have drawn together: Al–N from 3.08 to 2.08 Å and Al–N from 3.08 to 2.21 Å. Of the host's other atoms, these have drawn apart: Al–N from 1.90 to 3.20 Å.", "relaxation_is_a_rough_one_from_an_extended_curve_in": "r²SCAN", "relaxation_energy_eV": {"HSE06": 1.07, "DD-r²SCAN": 1.14, "HISS": 1.37, "r²SCAN": 0.61}, "phonon_energy_meV": {"HSE06": 46, "DD-r²SCAN": 47, "HISS": 49, "r²SCAN": 42}, "Huang_Rhys_factor": {"HSE06": 21.0, "DD-r²SCAN": 22.0, "HISS": 25.0, "r²SCAN": 12.0}}, {"charge": 1, "net_spin_μB": 1, "structure_in_HSE06": "One P lies on a 4-fold site of N, with 4 Al at 2.22 to 2.42 Å.", "relaxation_energy_eV": {"HSE06": 3.17, "DD-r²SCAN": 3.33, "HISS": 3.45, "r²SCAN": 3.18}, "phonon_energy_meV": {"HSE06": 54, "DD-r²SCAN": 56, "HISS": 57, "r²SCAN": 54}, "Huang_Rhys_factor": {"HSE06": 56.0, "DD-r²SCAN": 58.0, "HISS": 59.0, "r²SCAN": 57.0}}], "electron_capture": {"reaction": "P_N(+2) + e⁻ → P_N(+1)", "centre": "attractive", "energy_released_eV": {"HSE06": 5.05, "DD-r²SCAN": 5.76, "HISS": 5.67, "r²SCAN": 5.12}, "barrier_on_the_curves_eV": {"DD-r²SCAN": "over 2.5", "HISS": "over 2.5"}, "emitted_light_eV": {"HSE06": 1.88, "DD-r²SCAN": 2.43, "HISS": 2.23, "r²SCAN": 1.94}, "its_width_at_0_K_eV": {"HSE06": 0.54, "DD-r²SCAN": 0.56, "HISS": 0.56, "r²SCAN": 0.56}, "doubts_on_the_cross_section": "An attractive centre often captures much faster through its hydrogen-like states.", "direct_multiphonon_cross_section_at_300_K_cm²": {"HSE06": 4.1e-22, "DD-r²SCAN": "under 1e-24", "HISS": 1.5e-24, "r²SCAN": 2.9e-22}, "in_HSE06": {"coupling_eV_per_u½Å": 0.013, "coupling_taken_at": "P_N(+1)", "Sommerfeld_factor_at_300_K": 22.0, "coefficient_at_300_K_cm³_per_s": 8.7e-15, "cross_section_cm²": {"150 K": 3.1e-22, "450 K": 9.9e-22}, "its_activation_energy_near_300_K_eV": 0.04}}, "hole_capture": {"reaction": "P_N(+1) + h⁺ → P_N(+2)", "centre": "repulsive", "energy_released_eV": {"HSE06": 0.55, "DD-r²SCAN": 0.89, "HISS": 0.95, "r²SCAN": -0.21}, "barrier_on_the_curves_eV": {"DD-r²SCAN": 0.07}, "absorbed_light_that_frees_the_carrier_eV": {"HSE06": 3.72, "DD-r²SCAN": 4.22, "HISS": 4.39, "r²SCAN": 2.96}, "direct_multiphonon_cross_section_at_300_K_cm²": {"HSE06": 8.6e-21, "DD-r²SCAN": 9.7e-17, "HISS": 5.6e-19, "r²SCAN": "under 1e-24"}, "its_range_among_the_hybrids_in_decades": 4.1, "in_HSE06": {"coupling_eV_per_u½Å": 0.038, "coupling_taken_at": "P_N(+2)", "Sommerfeld_factor_at_300_K": 0.0011, "coefficient_at_300_K_cm³_per_s": 8e-14, "cross_section_cm²": {"150 K": "under 1e-24", "450 K": 7.1e-19}, "its_activation_energy_near_300_K_eV": 0.34}}, "agreement_between_methods": {"the_level_lies": {"in the gap's lower half": "HSE06, DD-r²SCAN and HISS", "outside the gap": "r²SCAN"}, "the_lower_barrier_on_the_curves_is": {"the hole's": "HSE06, DD-r²SCAN, HISS and r²SCAN"}, "the_electron's_capture_is": {"inverted": "HSE06, DD-r²SCAN, HISS and r²SCAN"}, "the_hole's_capture_is": {"not inverted": "HSE06, DD-r²SCAN, HISS and r²SCAN"}, "range_of_λ_among_the_hybrids_as_percent_of_its_mean": 13}, "atoms_in_HSE06": {"orbital_that_takes_the_carrier": "By Löwdin's projections at x = 0.43 and one k-point, which can make like atoms differ, it has 42% on P1 (mostly p) and 26% on N1 (mostly p), and 3% on the half of the atoms that is furthest from the defect.", "bonds_and_near_distances_that_change_most_Å_from_+2_to_+1": ["Al7–N1 3.201 → 1.906", "N1–P1 1.906 → 3.119", "Al7–N6 2.206 → 2.984", "Al4–N5 2.084 → 2.421", "Al6–Al4 2.582 → 2.736", "Al4–Al5 2.580 → 2.733"], "columns": "atom | place at x = 0, in Å from the defect's middle | move to x = 1, in Å | moments at x = 0 and 1, in μB | Bader charges likewise", "nearest_atoms": ["P1 | 0.00 0.00 0.00 | -0.27 -0.15 0.33 | 0.00 0.45 | -1.12 -1.77", "N1 | 1.02 0.59 -1.50 | 0.32 0.19 -0.68 | 0.00 0.06 | -2.17 -2.45", "Al1 | 1.61 0.93 1.17 | -0.06 -0.03 -0.13 | 0.00 0.02 | 2.44 2.44", "Al2 | -1.93 0.90 0.95 | -0.15 0.01 0.10 | 0.00 0.02 | 2.44 2.44", "Al3 | -0.20 -2.12 0.95 | -0.07 -0.14 0.09 | 0.00 0.02 | 2.44 2.44", "Al4 | -0.39 -0.22 -2.38 | 0.13 0.07 0.29 | 0.00 0.08 | 2.48 2.45", "N2 | -0.28 -2.06 -2.25 | 0.02 0.05 0.08 | 0.00 0.06 | -2.47 -2.45", "N3 | -1.93 0.78 -2.26 | 0.07 -0.01 0.08 | 0.00 0.06 | -2.47 -2.44", "N4 | -0.25 -1.93 2.83 | -0.01 -0.05 0.07 | 0.00 0.04 | -2.46 -2.46", "N5 | -0.30 -0.17 -4.46 | 0.04 0.02 -0.05 | 0.00 0.00 | -2.52 -2.50", "Al5 | -0.27 -2.12 -4.13 | 0.01 0.09 0.04 | 0.00 0.01 | 2.48 2.48", "Al6 | -1.98 0.82 -4.13 | 0.10 -0.04 0.05 | 0.00 0.01 | 2.48 2.48", "Al7 | 1.30 0.76 -4.68 | 0.05 0.03 0.60 | 0.00 0.01 | 2.47 2.48", "N6 | 1.27 0.74 -6.89 | 0.01 0.00 -0.18 | 0.00 0.00 | -2.51 -2.48"]}, "curves_in_HSE06": {"columns": "x | Q in u½Å | the cell's energy in eV above its own minimum, of P_N(+2) | of P_N(+1). Brackets mark a point that the curve leaves out, as one charge's electrons are changing their state there or before it, and a dash one that wasn't obtained.", "points": ["-0.37 | -2.26 | 2.682 | (6.901)", "-0.30 | -1.83 | 1.462 | 5.537", "-0.22 | -1.33 | 0.628 | 4.482", "-0.17 | -1.01 | 0.319 | 4.001", "0.00 | 0.00 | 0.000 | 2.971", "0.14 | 0.86 | 0.120 | 2.336", "0.29 | 1.73 | 0.358 | 1.796", "0.43 | 2.59 | 0.595 | 1.321", "0.57 | 3.46 | 0.765 | 0.893", "0.71 | 4.32 | 0.838 | 0.500", "0.86 | 5.19 | 0.834 | 0.164", "1.00 | 6.05 | 0.871 | 0.000", "1.14 | 6.92 | 1.275 | 0.309", "1.19 | 7.22 | 1.608 | 0.627", "1.27 | 7.67 | 2.450 | 1.454", "1.33 | 8.08 | 3.672 | 2.670"]}, "host_crystal": {"primitive_cell_Å": ["3.1071 0.0000 0.0000", "-1.5536 2.6908 0.0000", "0.0000 0.0000 4.9789"], "supercell_matrix": [[-4, 0, 0], [1, -2, 2], [2, 5, 0]], "nearest_image_Å": 12.4, "means_over_directions_in_r²SCAN": {"optical_permittivity": 4.24, "static_permittivity": 8.23, "mean_longitudinal_optical_phonon_meV": 113}, "masses_of_one_band_and_valley_in_HSE06": {"electron": {"density_of_states": 0.3, "harmonic_mean": 0.3}, "hole": {"density_of_states": 1.6, "harmonic_mean": 0.64}}}, "notes_on_the_results": {"notes_with_values_in_HSE06_unless_they_name_another_method": ["This P_N(+2) lies 0.02 eV above the lowest that was found at that charge. The level between the two charges' lowest states is at 0.57 eV from the valence band's edge.", "At the other charge's structure P_N(+2) has a lower electronic state than the one whose values are given: by 0.20 eV in HSE06 (net spin 2 μB), 0.29 eV in DD-r²SCAN (net spin 2 μB) and 0.28 eV in HISS (net spin 2 μB).", "In HSE06, DD-r²SCAN and HISS an atom moves by over 0.6 Å, so one straight vibration describes the change only roughly.", "In HISS the bound on the electron's barrier holds only on this straight line. Two parabolas with the mean relaxation energy would cross at under half that height, so a bent path may be far lower.", "In r²SCAN the level lies outside the gap, so one of the two charges would give up its carrier to a band.", "In r²SCAN a curve has a hump between the minima, so the straight line is a poor path, and its barriers, phonon energies and cross-sections may be far off."]}, "run_times": ["HSE06 relaxation and search for lower electronic states in our DFT code, 3 runs (160 atoms): 15 to 24 s each on one H100.", "HSE06 in our DFT code: both charges' relaxations, the points of both curves, and the searches for lower electronic states (160 atoms): 212 s on one H100.", "HSE06 relaxation of the perfect supercell, and band edges in the primitive cell, in our DFT code (160 atoms): 16 s on one H200.", "HSE06 electron–phonon couplings with the band edges in our DFT code (160 atoms): 87 s on one H100.", "DD-r²SCAN in our DFT code: both charges' relaxations, the points of both curves, and the searches for lower electronic states (160 atoms): 279 s on one H100.", "DD-r²SCAN relaxation of the perfect supercell, and band edges in the primitive cell, in our DFT code (160 atoms): 17 s on one H200.", "HISS in our DFT code: both charges' relaxations, the points of both curves, and the searches for lower electronic states (160 atoms): 310 s on one H100.", "HISS relaxation of the perfect supercell, and band edges in the primitive cell, in our DFT code (160 atoms): 34 s on one H200.", "r²SCAN in our DFT code: both charges' relaxations, the points of both curves, and the searches for lower electronic states (160 atoms): 716 s on 32 vCPUs (AMD EPYC 9755).", "r²SCAN relaxation of the perfect supercell, and band edges in the primitive cell, in our DFT code (160 atoms): 12 s on one H200."]}